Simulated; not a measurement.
{"reaction": "Y(triaz)3 → Y(triaz)2 + triaz", "what": "Loss of triaz from tris(1,3-diisopropyltriazenido)yttrium as a radical, in the gas", "ligands": {"triaz": "1,3-diisopropyltriazenido"}, "about": "Each species is calculated as one uncharged molecule in vacuum, in its lowest form found, whatever its form in a real solid, liquid or vapour. Molecules are chosen to fill series, and some have never been made.", "series": ["Loss of triaz from M(triaz)3 as a radical, in the gas", "Loss of X from YX3 as a radical, in the gas"], "method": {"program": "The DFT code, in Gaussian basis sets, with all electrons and scalar relativity (X2C).", "structures": "Shapes, conformers and spins were searched with the learned potential OrbMol-v2. The lowest few of each spin were then relaxed in PBE0-D3(BJ), which also gave the harmonic vibrations. That used x2c-TZVPPall on C and H, and the energies' basis on other atoms.", "energies": "Single points on those structures, each with a search for lower electronic states, in x2c-TZVPPall (quadruple zeta from K on) with added diffuse functions, and with no counterpoise correction. Open shells are unrestricted, and so is a singlet where that lowers it. Each species has the spin that is lowest in ωB97M-V, which is the main method. ωB97M(2) is a double hybrid. Its second-order term can fail badly for a partly filled d shell, above all in the first row.", "thermal_terms": "An ideal gas at 1 bar, of rigid rotors with PBE0-D3(BJ)'s unscaled harmonic vibrations. The entropy of modes under about 100 cm⁻¹ is damped by Grimme's formula. Only one conformer counts, so entropies and free energies of floppy molecules are rough. All the methods share these terms, and the spin–orbit shift.", "charges_and_bond_orders": "Intrinsic charges and spin populations come from the DFT code's own form of intrinsic atomic orbitals, and bond orders are Wiberg–Mayer indices in similar orbitals.", "spin_orbit_coupling": "Its shift is that of self-consistent two-component PBE0, in a triple-zeta basis with spin–orbit core potentials on heavy atoms. A light degenerate radical has its first-order lowering instead, and a free F, Cl or Br atom has its hydride's shift plus that lowering (an atom's from the DFT code's built-in PBE atom)."}, "check_against_measurements": "This reaction counts as unchecked, as the check had too few cases like it. On 30 measured transition metals' bond enthalpies (nearly all to F, Cl or methyl, and none of them to Zr or Hf), ωB97M-V is off by a mean of 18 kJ/mol (4.8%), and passes the marks that were set beforehand.", "check_of_the_search": "Of 139 random reactions that were searched again, with 2.5 times the effort and other random starts, 0 of 263 species and 2 of 32 saddles came out over 4 kJ/mol lower. The largest fall in a barrier was 41 kJ/mol (13%). The reaction enthalpies moved by a mean of 0.1 kJ/mol (0.04%). That leaves out 1 whose repeat hadn't ended.", "doubts": ["Some of these results are doubtful; see the notes after them."], "products_less_reactants": {"enthalpy_at_298_K_kJ_per_mol": {"ωB97M-V": 507.1, "PBE0-D3(BJ)": 467.8, "r²SCAN-D4": 443.6, "ωB97M(2)": 505.6}, "agreement": "The 4 values agree on its sign. They span 63 kJ/mol, or 13% of ωB97M-V's.", "its_parts_kJ_per_mol": {"ωB97M-V electronic energy": 519.3, "spin–orbit shift": -0.1, "PBE0-D3(BJ) zero-point energy": -11.7, "heating to 298 K": -0.4}, "PBE0-D3(BJ)_entropy_at_298_K_J_per_mol_K": 259, "ωB97M-V_Gibbs_energy_at_1_bar_kJ_per_mol": {"298 K": 430, "500 K": 374, "700 K": 317}, "D3(BJ)_dispersion's_part_of_PBE0's_value_kJ_per_mol": 47.7}, "the_broken_bond_in_PBE0-D3(BJ)": {"ligand": "triaz", "binds": "by 2 of its 2 possible donor atoms", "distances_Å": {"Y–N": [2.353, 2.354]}, "sum_of_those_bonds'_orders": 0.89, "ligand's_intrinsic_charge_e": -0.41, "ligand's_Bader_charge_e": -0.75, "electronic_energy_to_part_the_unrelaxed_fragments_kJ_per_mol": 511, "their_relaxation_afterwards_kJ_per_mol": {"the rest": -4, "the ligand": -28}}, "ceilings_on_the_rate": {"method": "A rough ceiling, as no path was searched: the equilibrium constant, times the rate at which the two products would rejoin if every collision of hard spheres 5 Å across did so, and at most kT/h. A barrier to rejoining, a change of spin or the need to line up makes the real rate lower, perhaps by powers of ten. It's the forward rate alone, in the high-pressure limit, so a small molecule at a reactor's pressure can be far slower, and a surface far faster. The rates aren't checked against measurements, and an error of 10 kJ/mol changes one 8-fold at 300 °C. The methods share their entropies, whose error can be tenfold too, and isn't in the spread.", "200 °C": {"log10_of_the_rate_per_s": {"ωB97M-V": -32.5, "PBE0-D3(BJ)": -28.1, "r²SCAN-D4": -25.5, "ωB97M(2)": -32.3}, "spread_across_methods_in_powers_of_ten": 7.0, "in_ωB97M-V": {"set_by": "the products' parting", "ΔH_kJ_per_mol": 505, "log10_of_the_prefactor_of_exp(−ΔH/RT)_per_s": 23.3}}, "300 °C": {"log10_of_the_rate_per_s": {"ωB97M-V": -22.6, "PBE0-D3(BJ)": -19.0, "r²SCAN-D4": -16.8, "ωB97M(2)": -22.5}, "spread_across_methods_in_powers_of_ten": 5.8, "in_ωB97M-V": {"set_by": "the products' parting", "ΔH_kJ_per_mol": 504, "log10_of_the_prefactor_of_exp(−ΔH/RT)_per_s": 23.4}}, "400 °C": {"log10_of_the_rate_per_s": {"ωB97M-V": -15.7, "PBE0-D3(BJ)": -12.6, "r²SCAN-D4": -10.7, "ωB97M(2)": -15.6}, "spread_across_methods_in_powers_of_ten": 4.9, "in_ωB97M-V": {"set_by": "the products' parting", "ΔH_kJ_per_mol": 503, "log10_of_the_prefactor_of_exp(−ΔH/RT)_per_s": 23.4}}}, "species": [{"species": "Y(triaz)3", "name": "tris(1,3-diisopropyltriazenido)yttrium", "formula": "C18H42N9Y", "spin": "singlet", "starts_relaxed": {"by the learned potential": 76, "by DFT, until clearly higher": 3}, "in_PBE0-D3(BJ)": {"bonds_to_the_centre": [{"ligand": "triaz", "count": 3, "binds": "by 2 of its 2 possible donor atoms", "distances_Å": {"Y–N": [2.353, 2.354]}, "sum_of_those_bonds'_orders": 0.89, "ligand's_intrinsic_charge_e": -0.41}], "angles_degrees": {"N–Y–N": [54, 104, 148]}, "centre's_charge_e": {"intrinsic": 1.23, "Bader": 2.24}, "dipole_moment_D": 0.0, "highest_filled_level_eV": -6.14, "orbital_gap_eV": 5.11, "zero_point_energy_kJ_per_mol": 1603.7, "entropy_at_298_K_J_per_mol_K": 909, "strongest_harmonic_infrared_bands_[cm⁻¹,km/mol]": [[1397, 1066], [1420, 482], [3042, 322], [3121, 382], [3131, 291]], "atoms_Å": "Y 0.000 0.000 0.000; C 2.152 1.299 -3.341; C 2.617 0.072 -2.574; C 2.301 -1.209 -3.332; N 1.979 0.040 -1.273; N 2.791 -0.111 -0.282; N 2.184 -0.207 0.852; C 3.063 -0.297 2.000; C 2.665 -1.487 2.857; C 3.006 1.001 2.793; H 1.069 1.267 -3.490; H 2.623 1.344 -4.325; H 2.396 2.214 -2.799; H 3.699 0.135 -2.408; H 1.220 -1.318 -3.456; H 2.668 -2.079 -2.786; H 2.759 -1.202 -4.323; H 4.082 -0.444 1.623; H 1.639 -1.371 3.217; H 2.724 -2.416 2.287; H 3.317 -1.575 3.728; H 3.324 1.843 2.176; H 3.650 0.952 3.673; H 1.983 1.195 3.128; C -0.797 3.811 -1.530; C -0.360 3.653 -0.083; C 1.088 4.080 0.109; N -0.519 2.273 0.327; N -1.181 2.113 1.424; N -1.242 0.879 1.796; C -2.043 0.646 2.981; C -1.242 -0.161 3.989; C -3.331 -0.068 2.596; H -0.686 4.845 -1.859; H -1.841 3.518 -1.657; H -0.184 3.185 -2.183; H -1.004 4.263 0.561; H 1.752 3.443 -0.481; H 1.237 5.115 -0.208; H 1.379 3.993 1.157; H -2.288 1.624 3.409; H -0.964 -1.130 3.566; H -1.828 -0.347 4.891; H -0.329 0.364 4.272; H -3.911 0.536 1.896; H -3.946 -0.269 3.475; H -3.104 -1.022 2.112; C -3.766 0.359 -1.878; C -2.643 -0.454 -2.507; C -1.996 0.293 -3.661; N -1.643 -0.761 -1.504; N -1.610 -1.998 -1.140; N -0.758 -2.220 -0.197; C -0.635 -3.612 0.186; C -0.785 -3.743 1.692; C 0.705 -4.157 -0.287; H -3.371 1.287 -1.458; H -4.242 -0.201 -1.072; H -4.526 0.616 -2.619; H -3.047 -1.406 -2.869; H -2.733 0.533 -4.430; H -1.561 1.233 -3.310; H -1.203 -0.302 -4.116; H -1.443 -4.162 -0.310; H -0.003 -3.175 2.204; H -1.754 -3.365 2.022; H -0.697 -4.785 2.003; H 0.787 -4.087 -1.373; H 1.524 -3.582 0.152; H 0.828 -5.203 0.003"}}, {"species": "Y(triaz)2", "name": "bis(1,3-diisopropyltriazenido)yttrium", "formula": "C12H28N6Y", "spin": "doublet", "⟨S²⟩_in_ωB97M-V": 0.755, "starts_relaxed": {"by the learned potential": 56, "by DFT, until clearly higher": 2}, "in_PBE0-D3(BJ)": {"bonds_to_the_centre": [{"ligand": "triaz", "count": 1, "binds": "by 2 of its 2 possible donor atoms", "distances_Å": {"Y–N": [2.117, 2.119]}, "sum_of_those_bonds'_orders": 1.77, "ligand's_intrinsic_charge_e": -0.74}, {"ligand": "triaz", "count": 1, "binds": "by 2 of its 2 possible donor atoms", "distances_Å": {"Y–N": [2.309, 2.386]}, "sum_of_those_bonds'_orders": 0.92, "ligand's_intrinsic_charge_e": -0.4}], "angles_degrees": {"N–Y–N": [55, 65, 122, 123, 146, 148]}, "centre's_charge_e": {"intrinsic": 1.14, "Bader": 2.08}, "centre's_intrinsic_spin_population": 0.12, "dipole_moment_D": 3.83, "highest_filled_level_eV": -3.47, "orbital_gap_eV": 2.28, "zero_point_energy_kJ_per_mol": 1062.8, "entropy_at_298_K_J_per_mol_K": 729, "strongest_harmonic_infrared_bands_[cm⁻¹,km/mol]": [[1237, 215], [1350, 190], [1393, 480], [3037, 159], [3124, 145]], "atoms_Å": "Y 0.000 0.000 0.000; C 3.615 -2.112 -1.235; C 2.403 -1.565 -1.977; C 2.754 -0.312 -2.758; N 1.324 -1.255 -1.072; N 0.787 -2.403 -0.508; N -0.203 -2.070 0.405; C -0.736 -3.240 1.057; C -1.987 -2.844 1.817; C 0.292 -3.884 1.979; H 4.015 -1.352 -0.557; H 4.405 -2.404 -1.932; H 3.329 -2.982 -0.645; H 2.058 -2.336 -2.680; H 3.084 0.479 -2.079; H 1.893 0.054 -3.322; H 3.565 -0.505 -3.463; H -1.008 -3.975 0.286; H -1.747 -2.098 2.581; H -2.738 -2.421 1.146; H -2.428 -3.706 2.321; H 1.198 -4.118 1.420; H -0.097 -4.805 2.420; H 0.553 -3.196 2.787; C 3.129 1.764 2.039; C 1.718 1.838 2.602; C 1.531 0.870 3.760; N 0.761 1.526 1.556; N -0.022 2.497 1.227; N -0.853 2.210 0.279; C -1.742 3.303 -0.070; C -3.167 2.969 0.344; C -1.648 3.581 -1.562; H 3.868 1.978 2.813; H 3.261 2.483 1.229; H 3.329 0.764 1.645; H 1.513 2.859 2.940; H 1.680 -0.159 3.423; H 2.250 1.074 4.555; H 0.525 0.951 4.175; H -1.408 4.187 0.484; H -3.515 2.068 -0.169; H -3.849 3.783 0.090; H -3.226 2.792 1.419; H -0.628 3.843 -1.846; H -2.307 4.403 -1.847; H -1.949 2.700 -2.137"}}, {"species": "triaz", "name": "the neutral radical of the 1,3-diisopropyltriazenido ligand", "formula": "C6H14N3", "smiles": "CC(C)[N]N=NC(C)C", "spin": "doublet", "⟨S²⟩_in_ωB97M-V": 0.764}], "notes_on_the_results": {"doubts": ["Without the double hybrid the functionals' values of the reaction energy still span 63 kJ/mol, and no CCSD(T) decides between them."]}, "run_times": ["search over shapes, conformers and spins, with the learned potential OrbMol-v2, 3 runs (23 to 70 atoms): 96 to 3,298 s each on 4 vCPUs (AMD EPYC).", "PBE0-D3(BJ) relaxations and vibrations, in the DFT code (70 atoms): 141 s on one H200.", "single points in four functionals, with PBE0's charges and bond orders, in the DFT code (70 atoms): 47 s on one H200.", "PBE0-D3(BJ) relaxations and vibrations, in the DFT code (47 atoms): 1,982 s on 32 vCPUs (AMD EPYC).", "single points in four functionals, with PBE0's charges and bond orders, in the DFT code (47 atoms): 481 s on 32 vCPUs (AMD EPYC).", "PBE0-D3(BJ) relaxations and vibrations, in the DFT code (23 atoms): 204 s on 8 vCPUs (AMD EPYC).", "single points in four functionals, with PBE0's charges and bond orders, in the DFT code (23 atoms): 75 s on 8 vCPUs (AMD EPYC).", "PBE0 single points without and with spin–orbit coupling, in the DFT code (70 atoms): 72 s on 32 vCPUs (Intel Xeon).", "PBE0 single points without and with spin–orbit coupling, in the DFT code (47 atoms): 820 s on 16 vCPUs (AMD EPYC).", "PBE0 single points without and with spin–orbit coupling, in the DFT code (23 atoms): 44 s on 8 vCPUs (AMD EPYC).", "PBE0-D3(BJ) single points of the two unrelaxed fragments, in the DFT code (47 atoms): 58 s on 32 vCPUs (AMD EPYC)."]}